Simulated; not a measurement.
{"formula": "SrPbHgO2Cl2", "space_group": "Cm", "property": "refractive index and optical absorption", "method": {"name": "r²SCAN by independent particles, moved to HSE06's gap, without excitons, local fields, phonons or spin–orbit coupling", "program": "dft", "known_error": "In our tests on 54 crystals with direct gaps over 1.2 eV, it missed the refractive index measured below the gap by 3% on average, while Abbe numbers were about a quarter too high, and absorption near the edge was often only half the measured."}, "notes": ["If p, d or f levels of Pb and Hg form a band edge, spin–orbit coupling mixes them, which can shrink the spread between polarisations.", "The onsets share the error of HSE06's gap. In our tests on ten halides of Tl or Pb, HSE06 without spin–orbit coupling missed the measured gap by 0.3 eV on average, either way.", "In our tests on five halides of Tl or Pb, HSE06's gap with the coupling was 0.4 to 1.0 eV narrower than the measured one.", "Coordinates of k are in the reciprocal axes of the conventional cell.", "The remaining notes are on the crystal's structure and ground state.", "The gap in r²SCAN is typically 20 to 30% too narrow, by our tests.", "With spin–orbit coupling a gap in r²SCAN is usually too narrow, so it needn't be nearer the real one than the gap without."], "caution": "Some of these results are doubtful; see the notes after them.", "structure": {"cell": {"a": 11.866, "b": 3.909, "c": 7.826, "beta": 121.72}, "sites": [["Sr", "2a", 0, 0, 0], ["Pb", "2a", 0.3686, 0, 0.5054], ["Hg", "2a", 0.1786, 0, 0.7295], ["O", "2a", 0.3675, 0, 0.8008], ["O", "2a", 0.9898, 0, 0.663], ["Cl", "2a", 0.5741, 0, 0.3447], ["Cl", "2a", 0.7264, 0, 0.0659]], "relaxed_in": "r²SCAN", "starting_structure": "a calculated one from the Open Quantum Materials Database"}, "values": {"refractive_index_at_long_wavelengths": 2.01, "electronic_permittivity": 4.02, "refractive_index_at_589_nm": 2.06, "refractive_index_at_589_nm_by_polarisation": {"nearly perpendicular to the ab plane": 2.04, "along b": 2.05, "at 3° from a": 2.1}, "birefringence_at_long_wavelengths": 0.059, "birefringence_at_589_nm": 0.064, "abbe_number": 24, "onset_of_direct_absorption_at_1_per_μm_eV": 4.11, "onset_above_band_gap_eV": 0.12, "onset_of_direct_absorption_at_10_per_μm_eV": 4.69, "direct_absorption_at_589_nm_per_μm": 0, "efficiency_of_an_ideal_solar_cell_0.5_μm_thick_by_direct_absorption_percent": 0.0}, "ground_state": {"method": "r²SCAN", "program": "dft", "energy_above_hull_meV_per_atom": 0, "magnetic_order": "none"}, "notes_on_the_results": {"notes": ["Every transition is moved up by 0.72 eV, which makes the least direct gap 4.09 eV, as in HSE06. The band gap in HSE06 is 3.99 eV, and without phonons nothing is absorbed between the two.", "The transition across r²SCAN's least direct gap, at the zone-boundary point k = (0, 0, 0.5), is allowed: its Kane energy 2|p|²/m is 1.65 eV, as a mean over polarisations.", "Some polarisation reaches 1 per μm at 4.09 eV, and at 4.36 eV all of them do, a spread of 0.27 eV. The first polarisation lies perpendicular to the ab plane and the last along b, 90° apart.", "Up to 11 eV, the mean ε₂, smoothed by 0.1 eV, has 5 peaks, of which the lowest in energy and the most prominent are 2.4 at 4.9 eV, 5.1 at 6.5 eV, 5.7 at 7.6 eV and 4.1 at 9.3 eV.", "Spin–orbit coupling, which is left out, narrows the least direct gap by 0.23 eV, and may move the onsets by as much."]}, "run_times": {"this_property": ["HSE06 single point with band energies (7 atoms, 36 k-points, bands at 3 k-points): 15 s on 16 vCPUs (Intel Xeon).", "r²SCAN single point with independent-particle optics (7 atoms, 108 k-points, 70 bands, k·p interpolation between the k-points): 88 s on 4 vCPUs (Intel Xeon).", "r²SCAN single point with independent-particle optics (7 atoms, 108 k-points, 1 k-point for the optics, 19 empty bands): 38 s on 4 vCPUs (Intel Xeon).", "Together these used 12 vCPU-minutes."]}}